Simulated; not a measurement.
{"formula": "WRu2Pt", "space_group": "P4/mmm", "property": "relaxed structure and formation energy", "method": {"name": "r²SCAN", "program": "dft", "known_error": "On alloys and other crystals with few anions or none in our tests, it missed measured formation enthalpies by 0.05 eV per atom and volumes by 1.5% on average. Its competing phases and elements may have used any of our builds. Put on one zero, their energies agreed within 0.13 meV per atom in nine of ten, but about one magnetic run in fifty ended in another state."}, "notes": ["A learned potential took the relaxation's first steps, and DFT finished it. No distortion of lower symmetry was looked for, except any that an order of spins or orbitals brings, so the crystal may be unstable against one.", "The values with spin–orbit coupling rest on a further run, with no atom moved. All the others leave it out.", "The hull is built from a list of measured and predicted phases of these elements, in the same method. Most of those were relaxed by a learned potential and then loosely by DFT, which in a few left the potential's cell as it was.", "In our tests the cohesive energies of 22 transition metals missed by 0.4 eV per atom on average, and a compound carries its elements' errors in proportion.", "The states at the Fermi level are averaged over about 0.1 eV.", "The formation energy is relative to bcc W, hcp Ru and fcc Pt."], "structure": {"cell": {"a": 3.9, "c": 3.777}, "sites": [["W", "1a", 0, 0, 0], ["Ru", "2e", 0, 0.5, 0.5], ["Pt", "1c", 0.5, 0.5, 0]], "relaxed_in": "r²SCAN", "before_relaxation": {"source": "a calculated one from the Alexandria database", "space_group": "P4/mmm", "cell": {"a": 3.927, "c": 3.814}, "sites": [["W", "1a", 0, 0, 0], ["Ru", "2e", 0, 0.5, 0.5], ["Pt", "1c", 0.5, 0.5, 0]]}}, "values": {"formation_energy_eV_per_atom": -0.176, "energy_above_hull_meV_per_atom": 69, "cohesive_energy_eV_per_atom": 6.74, "band_gap_eV": 0.0, "states_at_fermi_level_per_eV_per_atom": 0.4, "unenhanced_sommerfeld_coefficient_mJ_per_K2_per_mol_of_atoms": 0.95, "density_g_per_cm3": 16.79, "volume_Å3_per_atom": 14.36, "magnetic_order": "none", "formation_energy_with_spin_orbit_eV_per_atom": -0.172, "band_gap_with_spin_orbit_eV": 0.0, "states_at_fermi_level_with_spin_orbit_per_eV_per_atom": 0.42, "dimensions_of_bonding": 3, "is_polar": false, "nearest_neighbours_Å": {"Ru–Pt": 2.71, "W–Ru": 2.71}, "neighbours": {"W": "8 Ru at 2.71 Å and 4 Pt at 2.76 Å [cuboctahedron]", "Ru": "4 W at 2.71 Å, 4 Pt at 2.71 Å and 4 Ru at 2.76 Å [cuboctahedron]", "Pt": "8 Ru at 2.71 Å and 4 W at 2.76 Å [cuboctahedron]"}, "shortest_distances_of_other_pairs_Å": {"W–W": 3.78, "Pt–Pt": 3.78}, "lowest_mixture_of_other_formulas": [{"formula": "W4Ru9Pt3", "space_group": "P1", "share_of_atoms": 0.8, "formation_energy_eV_per_atom": -0.189, "structure_is_from": "our own calculations"}, {"formula": "WPt2", "space_group": "Immm", "share_of_atoms": 0.15, "formation_energy_eV_per_atom": -0.348, "structure_is_from": "the Materials Project"}, {"formula": "Ru", "share_of_atoms": 0.05}], "energy_above_that_mixture_meV_per_atom": 27}, "notes_on_the_results": {"notes": ["The crystal lies 69 meV per atom above another structure of this formula, one from our own calculations in space group Cmcm. That structure has a formation energy of −0.245 eV per atom and 14.3 Å³ per atom, and is listed with 8 atoms in its primitive cell. On its own mesh of k-points, that structure's gap is zero in r²SCAN.", "No lower state came from starting with parallel spins."]}, "run_times": {"relaxation_and_ground_state": ["The learned potential PET-MAD, first guess at the structure, which DFT may not use (4 atoms): 12 s on 4 vCPUs (Intel Xeon).", "r²SCAN single point, 4 runs (4 atoms): from 4 s (588 k-points, spin-polarised, light settings) to 10 s (588 k-points, light settings) on 4 vCPUs, summing to 27 s.", "r²SCAN relaxation (4 atoms, 640 k-points, 4 steps): 8 s on 4 vCPUs (Intel Xeon).", "r²SCAN relaxation (4 atoms, 3,456 k-points, 4 steps): 10 s on 16 vCPUs (Intel Xeon).", "r²SCAN single point with band energies (4 atoms, 686 k-points, bands at 333 k-points): 19 s on 4 vCPUs (Intel Xeon).", "r²SCAN single point with density of states (4 atoms, 2,662 k-points): 14 s on 4 vCPUs (AMD EPYC).", "r²SCAN+SOC single point with density of states (4 atoms, 2,662 k-points): 20 s on 16 vCPUs (Intel Xeon).", "Together these used 13 vCPU-minutes."]}}